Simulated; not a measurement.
{"formula": "CoNiZnAl", "space_group": "F-43m", "property": "optical response and colour of a metal", "method": {"name": "r²SCAN", "program": "dft", "known_error": "In our tests on 21 metals, its reflectance near 633 nm missed the measured one by 4 percentage points in the median, but by 19 to 28 in copper, TiN and AuAl₂, and in an earlier test by 38 in VN."}, "notes": ["The spectrum is that of independent particles, without local fields or spin–orbit coupling. The free electrons' damping isn't calculated, but taken as 0.1 eV. The transitions between bands are smeared by 0.1 eV, and their lifetimes, which would smooth peaks and dips, are left out.", "A reflectance is a flat surface's at normal incidence, and the colour is that of its mirror reflection in daylight. They and ε are means over polarisations. The film is free-standing and has that mean ε, and the sunlight is AM1.5G. The sphere is far smaller than the wavelength, and a value for a range is a mean over photon energy.", "These are the figures of the magnetic order that is given, and can change much with that order. The plasma energy and colour can be far off if the moments are false. Its magnetic order, with its orbitals, has less symmetry than the structure, and so adds to any difference between polarisations. Domains, or warmth, would average that part out.", "The lowest plasmon is taken as the first energy at which ε₁ rises through zero with an ε₂ under 2, or under 5 if that zero is sharp. The strongest peak of energy loss can lie far higher. Over 8 eV ε₁ often grazes zero, so the plasmon can be many eV wide, and another zero could have counted. Its energy hasn't been tested against measurement.", "The remaining notes are on the crystal's structure and ground state.", "r²SCAN puts the magnetic metals Cr, Fe and Co too low in energy beside many of their compounds, so one that has been made can seem unstable, most of all where that element is among its competing phases.", "r²SCAN can give a metal moments that are too large, or that the real one lacks, and can choose the wrong order."], "values": {"unscreened_plasma_energy_of_free_electrons_eV": 4.83, "polarisation_of_plasmon_and_onset": "in the direction in which the crystal conducts best", "lowest_plasmon_eV": 17.01, "interband_onset_eV": null, "reflectance_percent": {"450 nm": 45, "550 nm": 55, "633 nm": 62, "650 nm": 62}, "permittivity_at_633_nm": {"ε1": -7.6, "ε2": 19}, "interband_ε2": {"0.5 eV": 31, "0.75 eV": 19, "1 eV": 21, "1.25 eV": 27, "1.5 eV": 27, "2 eV": 18, "3 eV": 8.5, "5 eV": 12}, "plasmonic_quality_−ε1/ε2_at_633_nm": 0.4, "colour_CIELAB": {"L*": 79, "a*": 2, "b*": 11, "C*": 11}, "sunlight_absorbed_by_an_opaque_piece_percent": 42, "daylight_through_a_10_nm_film_percent": 31, "width_of_hyperbolic_range_eV": null, "absorption_of_a_small_sphere_in_water_um2_per_um3": {"400 to 700 nm": 22, "700 to 1350 nm": 5.4}, "mean_interband_ε2_from_800_to_2500_nm": 24}, "structure": {"cell": {"a": 5.714}, "sites": [["Co", "4a", 0, 0, 0], ["Ni", "4b", 0.5, 0.5, 0.5], ["Zn", "4c", 0.25, 0.25, 0.25], ["Al", "4d", 0.75, 0.75, 0.75]], "relaxed_in": "r²SCAN", "starting_structure": "a calculated one from the Open Quantum Materials Database"}, "ground_state": {"method": "r²SCAN", "program": "dft", "energy_above_hull_meV_per_atom": 29, "magnetic_order": "antiferromagnetic"}, "notes_on_the_results": {"notes": ["The free electrons' plasma energy is 4.83 eV (5.2 at 44° from a, 5.2 at 44° from b and 3.9 along c). The plasmon is given for light polarised in the direction in which the crystal conducts best. That polarisation's ε₁ first rises through zero at 1.19 eV, but with an ε₂ of 26 that is too damped to count as a plasmon. The lowest zero that is sharp, or has little loss, is the plasmon at 17.01 eV.", "Up to 8 eV, the mean ε₂ of the transitions between bands has local peaks of 28 at 1.4 eV, 13 at 4.8 eV and 8.5 at 6.4 eV. For light polarised in the direction in which the crystal conducts best, the ε₂ of the transitions between bands is already over 1 at 0.3 eV, the lowest energy that is looked at, so no onset is given. A clear window, in which it stays under 1 just above the plasmon, is looked for only where the plasmon lies under 5 eV.", "At 633 nm, depending on the polarisation, the reflectance runs from 61 to 64%, a contrast of 3 points.", "Between 0.5 and 5 eV, a small sphere of it in water absorbs with its most prominent peak at 3.24 eV, where its cross-section for each volume is 39 μm² per μm³ and ε is −0.84 + 6.0i for the polarisation that absorbs most. The sphere's plasmon needs ε₁ near −3.5 and a small ε₂.", "From 2.64 eV to 3.32 eV, ε₁ is negative for one polarisation and positive for another, and that is the widest of several such stretches. But to count as hyperbolic it has to be larger in size than ε₂ in both, and no such range is 0.05 eV wide. Within that stretch it comes nearest at 3.25 eV, where ε is −0.74 + 6.0i along c and 0.86 + 7.7i along a.", "The order of its spins splits polarisations that the structure makes alike, so its contrast between polarisations and any hyperbolic range may owe something to that order, and aren't given as values."]}, "run_times": {"this_property": ["r²SCAN single point with independent-particle optics (8 atoms, 864 k-points, 103 bands, k·p interpolation between the k-points, spin-polarised): 4.7 min on 4 vCPUs (Intel Xeon)."]}}